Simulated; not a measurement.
{"formula": "Nb5Ga3", "space_group": "I4/mcm", "property": "relaxed structure and ground state", "method": {"name": "r²SCAN", "program": "VASP 6.6.1", "in_general": "The crystal is relaxed with density functional theory in VASP, a plane-wave PAW code, using r²SCAN, a meta-GGA functional, with spin. DFT starts from a learned potential's guess (PET-MAD or PET-OMat) where that lies near the starting structure, and from the starting structure too where the guess goes far. A few collinear magnetic orders are tried wherever a moment survives, and the relaxation keeps the starting symmetry unless such an order lowers it. All this is at 0 K, for perfectly ordered crystals, without zero-point energy, spin–orbit coupling, a Hubbard U or long-range dispersion forces. VASP gives the energies, forces and stresses, and our own optimiser moves the atoms and the cell, with the stress corrected for the finite cutoff."}, "structure": {"cell": {"a": 10.316, "c": 5.056}, "sites": [["Nb", "4b", 0, 0.5, 0.25], ["Nb", "16k", 0.0763, 0.2208, 0], ["Ga", "4a", 0, 0, 0.25], ["Ga", "8h", 0.165, 0.665, 0]], "relaxed_in": "r²SCAN", "starting_structure": "a calculated one from the Alexandria database", "before_relaxation": {"space_group": "I4/mcm", "cell": {"a": 10.311, "c": 5.068}, "sites": [["Nb", "4b", 0, 0.5, 0.25], ["Nb", "16k", 0.0754, 0.2207, 0], ["Ga", "4a", 0, 0, 0.25], ["Ga", "8h", 0.1652, 0.6652, 0]]}}, "values": {"volume_Å3_per_atom": 16.81, "density_g_per_cm3": 8.32, "formation_energy_eV_per_atom": -0.413, "cohesive_energy_eV_per_atom": 5.48, "band_gap_eV": 0.0, "magnetic_order": "none"}, "notes_on_the_results": {"notes": ["Relaxed Nb₅Ga₃: space group I4/mcm, 16 atoms in the primitive cell, 16.81 Å³ per atom, 8.32 g/cm³", "Neighbours: Nb1 has 10 Nb (2 at 2.53 and 8 at 3.24 Å) and 4 Ga at 2.72 Å. Nb2 has 6 Ga at 2.72 to 2.94 Å and 9 Nb at 2.96 to 3.41 Å. Ga1 has 2 Ga at 2.53 Å and 8 Nb at 2.72 Å. Ga2 has 10 Nb at 2.72 to 2.94 Å.", "Formation energy: −0.413 eV per atom, from bcc Nb (space group Im-3m) and α-Ga (space group Cmce).", "Cohesive energy: 5.48 eV per atom, from free atoms. The elements' own are Nb 6.40, Ga 2.84. These all leave out spin–orbit coupling, which usually lowers a free atom's energy more than a bound one's, and so would probably lower the crystal's cohesive energy by up to about 0.08 eV per atom.", "Magnetism: no moments. No lower state came from starting with parallel spins.", "Band gap (r²SCAN): none, so it is a metal. The density of states at the Fermi level, averaged over about 0.1 eV, is 0.51 per eV per atom."]}, "run_times": {"this_calculation": ["The learned potential PET-MAD, first guess at the structure, which DFT may not use (16 atoms): 9 s on 4 vCPUs (Intel Xeon).", "VASP, r²SCAN single point, 3 runs (16 atoms, light settings): from 7.3 min (24 k-points, spin-polarised) to 11 min (81 k-points) on 4 vCPUs, summing to 28 min.", "VASP, r²SCAN single point (16 atoms, 160 k-points): 6.6 min on 16 vCPUs (AMD EPYC).", "The learned potential PET-OMat, finite-difference Hessian to precondition DFT's relaxation (16 atoms): 9 s on 4 vCPUs (Intel Xeon).", "VASP, r²SCAN relaxation (16 atoms, 81 k-points, 2 steps): 8.6 min on 16 vCPUs (AMD EPYC).", "VASP, r²SCAN single point with band energies (16 atoms, 160 k-points, bands at 67 k-points): 12 min on 16 vCPUs (AMD EPYC).", "Together these used 9.1 vCPU-hours."]}}